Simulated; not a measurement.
{"formula": "Ba3Sr2Ir", "space_group": "C2/c", "property": "Bader charges", "method": {"name": "r²SCAN+rVV10, with Bader's analysis of the density", "program": "our DFT code", "known_error": "In our tests on over 100 crystals, our DFT code's and VASP's mean charges of an element differed by 0.01 e in the median, and by about 0.3 e at most, in perchlorates, where our DFT code's match a calculation with all the electrons."}, "notes": ["Sites are numbered by element in the order of the structure's list, and are given only where an element's atoms differ by 0.05 e or more.", "A Bader charge is not an oxidation state: in a salt it's usually smaller, and in an alloy it also counts how the atoms share the space.", "Our own script averages the atoms' charges, and gives any maximum of the density on a bond between two like atoms of a non-metal or metalloid to those atoms.", "The values leave out spin–orbit coupling.", "The remaining notes are on the crystal's structure and ground state.", "r²SCAN+rVV10 can give a metal moments that are too large, or that the real one lacks, and can choose the wrong order."], "caution": "Some of these results are doubtful; see the notes after them.", "structure": {"cell": {"a": 13.427, "b": 9.387, "c": 9.961, "beta": 107.95}, "sites": [["Ba", "4e", 0, 0.0974, 0.25], ["Ba", "8f", 0.0246, 0.3212, 0.95], ["Sr", "8f", 0.2323, 0.4269, 0.3443], ["Ir", "4e", 0, 0.4165, 0.25]], "relaxed_in": "r²SCAN+rVV10", "starting_structure": "a calculated one from the Alexandria database"}, "values": {"mean_charges_e": null}, "ground_state": {"method": "r²SCAN+rVV10", "program": "our DFT code", "energy_above_hull_meV_per_atom": 60, "magnetic_order": "ferromagnetic", "kind_of_order_is_decided_in_this_method": false}, "notes_on_the_results": {"notes": ["A run for this analysis departs from the ground state's: a moment differs by 0.22 μB. So one of the two isn't converged, or they are in different states. For that reason its figures, which follow, don't count as the crystal's values.", "Bader charges, in e, as each element's mean: Ba +0.54, Sr +0.48 and Ir −2.56.", "Where an element's atoms differ, their charges by site are: Ba1 +0.17 and Ba2 +0.72.", "The atoms' regions have mean volumes, in Å³, of: Ba 47.4, Sr 52.3 and Ir 51.8.", "The remaining notes are on the crystal's structure and ground state.", "The magnetic order is undecided, since no order with opposed spins was tried."]}, "run_times": {"this_property": ["Our DFT code, r²SCAN+rVV10 single point with Bader charges, 2 runs (12 atoms, 180 k-points, spin-polarised): 2.6 to 7.3 min each on 16 vCPUs (AMD EPYC)."]}}